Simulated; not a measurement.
{"formula": "CaY2ZrO6", "space_group": "R3", "property": "band gap", "method": {"name": "HSE06, without phonons or spin–orbit coupling, but for the values that name the coupling", "program": "dft"}, "notes": ["Coordinates of k are in the reciprocal axes of the conventional cell."], "values": {"band_gap_eV": 6.23, "gap_type": "indirect", "valence_top_at": "zone-boundary point k = (0.5, 0, 0.5)", "conduction_bottom_at": "Γ", "least_direct_gap_eV": 6.36, "least_direct_gap_at": "Γ", "band_gap_with_spin_orbit_eV": 6.23}, "structure": {"cell": {"a": 5.707, "c": 14.949}, "sites": [["Ca", "3a", 0, 0, 0], ["Y", "3a", 0, 0, 0.2188], ["Y", "3a", 0, 0, 0.7207], ["Zr", "3a", 0, 0, 0.5086], ["O", "9b", 0.01, 0.3697, 0.7807], ["O", "9b", 0.0586, 0.6748, 0.2741]], "relaxed_in": "r²SCAN", "starting_structure": "a calculated one from the Alexandria database"}, "ground_state": {"method": "r²SCAN", "program": "dft", "energy_above_hull_meV_per_atom": 43, "band_gap_eV": 5.18, "magnetic_order": "none"}, "notes_on_the_results": {"notes": ["Spin–orbit coupling doesn't change the gap in r²SCAN on this structure, and so is taken not to change HSE06's."], "on_the_method": {"known_error": "In our tests on 19 crystals other than halides to which it gave over 6 eV, HSE06 missed the measured gap, mostly an edge of absorption, by 0.65 eV on average, and was usually too narrow."}}, "run_times": {"this_property": ["HSE06 single point with band energies (10 atoms, 50 k-points, bands at 7 k-points): 14 s on 16 vCPUs (AMD EPYC).", "r²SCAN+SOC single point with band energies (10 atoms, 4×4×4 k-mesh, with a search for the band edges over many further k-points): 12 s on 16 vCPUs (AMD EPYC).", "Together these used 6.9 vCPU-minutes.", "Of these, the runs added for a study of the band edges with spin–orbit coupling (methods run: r²SCAN+SOC) used 3.2 vCPU-minutes.", "A calculation may also rest on runs that weren't added for it."]}}